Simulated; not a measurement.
{"formula": "Ba6PtSb2N", "space_group": "P2_1/c", "property": "magnetic ground state among collinear orders", "method": {"name": "r²SCAN+rVV10", "program": "dft", "known_error": "On metals with no moment on V to Ni or in an f shell in our tests, it told rightly whether a magnet has a net moment or is an antiferromagnet in 4 of 7, gave moments to 7 of 18 that have no magnetic order, and made weak magnets' moments several times too large. Its competing phases and elements may have used any of our builds. Put on one zero, their energies agreed within 0.13 meV per atom in nine of ten, but about one magnetic run in fifty ended in another state."}, "notes": ["The values with spin–orbit coupling rest on a further run, with no atom moved and the spins started along c. All the others leave it out.", "The polarisation is averaged over about 0.1 eV."], "caution": "Some of these results are doubtful; see the notes after them.", "structure": {"cell": {"a": 7.748, "b": 8.415, "c": 13.7, "beta": 124.52}, "sites": [["Ba", "4e", 0.1639, 0.1842, 0.4561], ["Ba", "4e", 0.2803, 0.7128, 0.4572], ["Ba", "4e", 0.3495, 0.0246, 0.265], ["Pt", "2a", 0, 0, 0], ["Sb", "4e", 0.2207, 0.0732, 0.7508], ["N", "2d", 0.5, 0, 0.5]], "relaxed_in": "r²SCAN+rVV10", "starting_structure": "a calculated one from the Alexandria database"}, "values": {"magnetic_order": "ferromagnetic", "kind_of_order_is_decided_in_this_method": false, "net_moment_μB_per_formula_unit": 0.94, "magnetisation_T": 0.03, "spin_polarisation_at_fermi_level_percent": 52, "with_spin_orbit": {"net_spin_moment_μB_per_formula_unit": 0.9}, "without_it_on_the_same_k_points": {"net_spin_moment_μB_per_formula_unit": 0.92}, "list_of_orders": [{"order": "parallel spins", "energy_meV_per_magnetic_atom": 0}, {"order": "no moments", "energy_meV_per_magnetic_atom": 4.9}]}, "ground_state": {"method": "r²SCAN+rVV10", "program": "dft", "energy_above_hull_meV_per_atom": 91}, "notes_on_the_results": {"notes": ["By their coarse meshes of k-points, the list's energies can be several meV off.", "The magnetic order is undecided, since the lowest states are too close to rank with confidence. One of them has no moments, and the values are for another. The moment lies between the atoms. DFT often gives a metal weak moments that the real one lacks, so this one's may not be real.", "No state is clearly lower than this one, of those found from nine collinear starts. The list's distances and energies, per Ba or Sb or N atom, are from rougher runs with fewer k-points, on the structure relaxed from parallel spins. With the two compared states relaxed and with the full k-points, the best other state lies 3.9 meV per Ba or Sb or N atom higher. Most of the moment lies outside the spheres of the atoms that count as magnetic, so these energies aren't couplings between those atoms' spins. One rougher run, whose opposed spins are slight within the atomic spheres, ended 0.6 meV per Ba or Sb or N atom above parallel spins, and isn't counted among the other states.", "It isn't a half-metal: the minority spin has a gap of 1.34 eV, but the Fermi level lies 0.18 eV above it."]}}